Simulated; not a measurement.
{"formula": "LaScRhSi2", "space_group": "I-4m2", "property": "optical response and colour of a metal", "method": {"name": "r²SCAN", "program": "dft", "known_error": "In our tests on 21 metals, its reflectance near 633 nm missed the measured one by 4 percentage points in the median, but by 19 to 28 in copper, TiN and AuAl₂, and in an earlier test by 38 in VN."}, "notes": ["The spectrum is that of independent particles, without local fields or spin–orbit coupling. The free electrons' damping isn't calculated, but taken as 0.1 eV. The transitions between bands are smeared by 0.1 eV, and their lifetimes, which would smooth peaks and dips, are left out.", "A reflectance is a flat surface's at normal incidence, and the colour is that of its mirror reflection in daylight. They and ε are means over polarisations. The film is free-standing and has that mean ε, and the sunlight is AM1.5G. The sphere is far smaller than the wavelength, and a value for a range is a mean over photon energy.", "r²SCAN misplaces the f levels of La, so the transitions from or to them are unreliable.", "The lowest plasmon is taken as the first energy at which ε₁ rises through zero with an ε₂ under 2, or under 5 if that zero is sharp. The strongest peak of energy loss can lie far higher. Over 8 eV ε₁ often grazes zero, so the plasmon can be many eV wide, and another zero could have counted. Its energy hasn't been tested against measurement."], "structure": {"cell": {"a": 4.199, "c": 11.108}, "sites": [["La", "2a", 0, 0, 0], ["Sc", "2c", 0, 0.5, 0.25], ["Rh", "2d", 0, 0.5, 0.75], ["Si", "4e", 0, 0, 0.3904]], "relaxed_in": "r²SCAN", "starting_structure": "a calculated one from the Alexandria database"}, "values": {"unscreened_plasma_energy_of_free_electrons_eV": 3.03, "least_unscreened_plasma_energy_over_polarisations_eV": 2.64, "polarisation_of_plasmon_and_onset": "across c", "lowest_plasmon_eV": 15.15, "interband_onset_eV": null, "reflectance_percent": {"450 nm": 49, "550 nm": 52, "633 nm": 52, "650 nm": 50}, "permittivity_at_633_nm": {"ε1": 12, "ε2": 24}, "interband_ε2": {"0.5 eV": 34, "0.75 eV": 29, "1 eV": 22, "1.25 eV": 13, "1.5 eV": 14, "2 eV": 25, "3 eV": 15, "5 eV": 9.3}, "colour_CIELAB": {"L*": 77, "a*": 0, "b*": 3, "C*": 3}, "sunlight_absorbed_by_an_opaque_piece_percent": 50, "daylight_through_a_10_nm_film_percent": 20, "width_of_hyperbolic_range_eV": 0.0, "absorption_of_a_small_sphere_in_water_um2_per_um3": {"400 to 700 nm": 13, "700 to 1350 nm": 5.6}, "mean_interband_ε2_from_800_to_2500_nm": 22}, "ground_state": {"method": "r²SCAN", "program": "dft", "energy_above_hull_meV_per_atom": 72, "magnetic_order": "none"}, "notes_on_the_results": {"notes": ["The free electrons' plasma energy is 3.03 eV (3.2 across c and 2.6 along c). The plasmon is given for light polarised across c, where the crystal conducts best. That polarisation's ε₁ first rises through zero at 0.41 eV, but with an ε₂ of 40 that is too damped to count as a plasmon. The lowest zero that is sharp, or has little loss, is the plasmon at 15.15 eV.", "Up to 8 eV, the mean ε₂ of the transitions between bands has local peaks of 38 at 0.6 eV, 25 at 2.0 eV and 9.3 at 5.0 eV. For light polarised across c, the ε₂ of the transitions between bands is already over 1 at 0.3 eV, the lowest energy that is looked at, so no onset is given. A clear window, in which it stays under 1 just above the plasmon, is looked for only where the plasmon lies under 5 eV.", "At 633 nm, depending on the polarisation, it reflects 49% across c and 57% along c, a contrast of 9 points by the unrounded values.", "Between 0.5 and 5 eV, a small sphere of it in water absorbs with its most prominent peak at 4.52 eV, where its cross-section for each volume is 52 μm² per μm³ and ε is −1.8 + 7.6i for the polarisation that absorbs most. The sphere's plasmon needs ε₁ near −3.5 and a small ε₂.", "From 3.54 eV to 4.63 eV, ε₁ is negative for one polarisation and positive for another, and that is the widest of several such stretches. But to count as hyperbolic it has to be larger in size than ε₂ in both, and no such range is 0.05 eV wide. Within that stretch it comes nearest at 4.56 eV, where ε is 1.3 + 7.5i across c and −1.3 + 7.2i along c."]}, "run_times": {"this_property": ["r²SCAN single point with independent-particle optics (5 atoms, 800 k-points, 400-point k-mesh for the optics, 75 bands, k·p interpolation between the k-points): 41 s on 4 vCPUs (AMD EPYC)."]}}